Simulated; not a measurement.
{"formula": "Sr2VN3", "space_group": "C2/c", "property": "Bader charges", "method": {"name": "r²SCAN, with Bader's analysis of the density", "program": "our DFT code", "known_error": "In our tests on over 100 crystals, our DFT code's and VASP's mean charges of an element differed by 0.01 e in the median, and by about 0.3 e at most, in perchlorates, where our DFT code's match a calculation with all the electrons."}, "notes": ["Sites are numbered by element in the order of the structure's list, and are given only where an element's atoms differ by 0.05 e or more.", "A Bader charge is not an oxidation state: in a salt it's usually smaller, and in an alloy it also counts how the atoms share the space.", "Our own script averages the atoms' charges, and gives any maximum of the density on a bond between two like atoms of a non-metal or metalloid to those atoms.", "The remaining notes are on the crystal's structure and ground state.", "The gap in r²SCAN is typically 20 to 30% too narrow, by our tests."], "structure": {"cell": {"a": 5.703, "b": 10.987, "c": 12.296, "beta": 90.75}, "sites": [["Sr", "8f", 0.2456, 0.1109, 0.4228], ["Sr", "8f", 0.2464, 0.1973, 0.8539], ["V", "8f", 0.2449, 0.4978, 0.3359], ["N", "4e", 0, 0.0237, 0.25], ["N", "4e", 0, 0.5516, 0.25], ["N", "8f", 0.2239, 0.3399, 0.3666], ["N", "8f", 0.2394, 0.0894, 0.0467]], "relaxed_in": "r²SCAN", "starting_structure": "a calculated one from the Materials Project"}, "values": {"mean_charges_e": {"Sr": 1.5, "V": 1.88, "N": -1.62}, "charges_of_unlike_sites_e": {"N1": -1.59, "N2": -1.59, "N3": -1.67, "N4": -1.61}, "mean_basin_volumes_Å3": {"Sr": 17.7, "V": 7.9, "N": 17.7}}, "ground_state": {"method": "r²SCAN", "program": "our DFT code", "energy_above_hull_meV_per_atom": 0, "magnetic_order": "none"}, "run_times": {"this_property": ["Our DFT code, r²SCAN single point with Bader charges (24 atoms, 120 k-points): 14 s on 16 vCPUs (AMD EPYC)."]}}